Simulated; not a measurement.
{"formula": "LaIn3", "space_group": "Pm-3m", "property": "sound speeds, the Debye temperature, and rough estimates of the thermal conductivity", "method": {"name": "Christoffel's equation for sound, starting from the crystal as relaxed in revPBE", "program": "dft", "run_in": "revPBE", "by_quantity": ["Debye temperature, longitudinal speed of sound, transverse speed of sound: revPBE, from the elastic constants"], "in_general": "The elastic constants, from strained cells in the ground state's own method, give the speeds and the Debye temperature. Cahill's model gives the conductivity of a glass, and Slack's formula a rough one for the crystal, with no scattering calculated and the anharmonicity guessed from Poisson's ratio. In our test on 51 measured crystals, with r²SCAN's elastic constants, Slack's was typically off by a factor of 2.6, either way. The ground state's own program gives the stresses. Our own scripts fit the elastic constants to them, and apply the published formulas."}, "values": {"longitudinal_sound_speed_of_a_polycrystal_in_km/s": 3.34, "shear_sound_speed_of_a_polycrystal_in_km/s": 1.87, "Debye_mean_of_the_sound_speeds_in_km/s": 2.08, "highest_sound_speed_in_any_direction_in_km/s": 3.41, "lowest_sound_speed_in_any_direction_in_km/s": 1.74, "acoustic_impedance_of_a_polycrystal_in_MRayl": 23.7, "Debye_temperature_from_the_elastic_constants_in_K": 203, "least_lattice_thermal_conductivity_at_300_K_by_Cahill's_model_in_W/(m_K)": 0.41, "lattice_thermal_conductivity_at_300_K_by_Slack's_formula_in_W/(m_K)": null}, "structure": {"cell": {"a": 4.838}, "sites": [["La", "1a", 0, 0, 0], ["In", "3c", 0, 0.5, 0.5]], "relaxed_in": "revPBE", "starting_structure": "a calculated one from the Materials Project"}, "notes_on_the_results": {"notes": ["Sound, from the elastic constants by the DFT code's revPBE: in a polycrystal 3.34 km/s lengthwise and 1.87 in shear, from a bulk modulus of 46.0 GPa, a shear modulus of 24.8 GPa and a density of 7.09 g/cm³. Its acoustic impedance is 23.7 MRayl.", "The three waves' speeds in km/s are 3.24, 1.96 and 1.96 along a. Over all directions they range from 1.74 to 3.41.", "Debye temperature: 203 K, from a mean speed of 2.08 km/s, which is over the single crystal's directions and weights the slowest waves most.", "Cahill's model gives 0.41 W/(m K) at 300 K for the conductivity that its lattice would have as a glass, which is roughly the least that it could have.", "In revPBE it is a metal, whose electrons carry and scatter heat, so Slack's estimate is left out."]}, "run_times": {"this_calculation": ["revPBE relaxation in a fixed cell for the elastic constants, 2 runs (4 atoms, 15×15×15 k-mesh, 1 step): 7 s each on 16 vCPUs."]}}